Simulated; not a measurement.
{"formula": "Rb2KAsBr6", "space_group": "Fm-3m", "property": "electric field gradients and quadrupole couplings", "method": {"name": "r²SCAN+rVV10", "program": "dft", "known_error": "In our tests on 74 crystals, 83 quadrupole couplings of various elements lay typically 10% from the measured ones, and within 25% four times in five, though small ones can be far off."}, "notes": ["The gradients are for atoms at rest. Vzz is the tensor's principal value of largest size. A coupling is the size of eQVzz/h, for the isotope's tabulated quadrupole moment Q (Stone, IAEA, INDC(NDS)-0833, 2021).", "The remaining notes are on the crystal's structure and ground state.", "The gap of a halide in r²SCAN+rVV10 is typically 25 to 35% too narrow, by our tests."], "structure": {"cell": {"a": 11.305}, "sites": [["Rb", "8c", 0.25, 0.25, 0.25], ["K", "4a", 0, 0, 0], ["As", "4b", 0.5, 0.5, 0.5], ["Br", "24e", 0.2676, 0, 0]], "relaxed_in": "r²SCAN+rVV10", "starting_structure": "a calculated one from the Materials Project"}, "values": {"sites": {"Rb": {"Vzz_1e21_V_per_m2": 0.0}, "K": {"Vzz_1e21_V_per_m2": 0.0}, "As": {"Vzz_1e21_V_per_m2": 0.0}, "Br": {"Vzz_1e21_V_per_m2": 27.2, "asymmetry": 0.0, "Vzz_axis": "along ⟨100⟩ (towards a neighbouring As)", "isotope": "79Br", "quadrupole_coupling_size_MHz": 203, "highest_NQR_line_MHz": 101}}}, "ground_state": {"method": "r²SCAN+rVV10", "program": "dft", "energy_above_hull_meV_per_atom": 76, "magnetic_order": "none"}, "notes_on_the_results": {"notes": ["Among the atoms of Br, Vzz lies along 3 different directions.", "By Löwdin's projections, Br's p orbital along the axis of Vzz holds 1.63 electrons, and the two across it 1.95 each on average. These counts move charge from anions to cations, so they compare only between sites with like neighbours, and to about 0.03 electron. In our tests such counts followed large changes of a gradient, but not always those of about 10%."]}, "run_times": {"this_property": ["r²SCAN+rVV10 single point with electric field gradients (10 atoms, 5×5×5 k-mesh): 6 s on 4 vCPUs (AMD EPYC).", "r²SCAN+rVV10 single point (10 atoms, 5×5×5 k-mesh): 9 s on 4 vCPUs (AMD EPYC).", "Together these used 60 vCPU-seconds."]}}